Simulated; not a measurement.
{"formula": "LiAg2Bi3S6", "space_group": "C2/m", "property": "Bader charges", "method": {"name": "r²SCAN, with Bader's analysis of the density", "program": "our DFT code", "known_error": "In our tests on over 100 crystals, our DFT code's and VASP's mean charges of an element differed by 0.01 e in the median, and by about 0.3 e at most, in perchlorates, where our DFT code's match a calculation with all the electrons."}, "notes": ["Sites are numbered by element in the order of the structure's list, and are given only where an element's atoms differ by 0.05 e or more.", "A Bader charge is not an oxidation state: in a salt it's usually smaller, and in an alloy it also counts how the atoms share the space.", "Our own script averages the atoms' charges, and gives any maximum of the density on a bond between two like atoms of a non-metal or metalloid to those atoms.", "The values leave out spin–orbit coupling.", "The remaining notes are on the crystal's structure and ground state.", "r²SCAN puts Cu's and Ag's filled d levels too high, so such a compound's gap is typically 0.6 to 1.1 eV too narrow, and can close.", "With spin–orbit coupling a gap in r²SCAN is usually too narrow, so it needn't be nearer the real one than the gap without."], "values": {"mean_charges_e": {"Li": 0.91, "Ag": 0.49, "Bi": 1.34, "S": -0.99}, "charges_of_unlike_sites_e": {"S1": -0.99, "S2": -0.92, "S3": -1.06}, "mean_basin_volumes_Å3": {"Li": 4.0, "Ag": 19.0, "Bi": 21.6, "S": 26.3}}, "structure": {"cell": {"a": 17.256, "b": 4, "c": 7.82, "beta": 101.2}, "sites": [["Li", "2a", 0, 0, 0], ["Ag", "4i", 0.3331, 0, 0.6724], ["Bi", "2c", 0, 0, 0.5], ["Bi", "4i", 0.3339, 0, 0.1696], ["S", "4i", 0.1608, 0, 0.081], ["S", "4i", 0.167, 0, 0.5703], ["S", "4i", 0.4971, 0, 0.2418]], "relaxed_in": "r²SCAN", "starting_structure": "a calculated one from the Alexandria database"}, "ground_state": {"method": "r²SCAN", "program": "our DFT code", "energy_above_hull_meV_per_atom": 8, "magnetic_order": "none"}, "run_times": {"this_property": ["Our DFT code, r²SCAN single point with Bader charges (12 atoms, 162 k-points): 27 s on 4 vCPUs (Intel Xeon)."]}}